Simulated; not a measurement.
{"formula": "Y2ScN3", "space_group": "Immm", "property": "point defect", "of": {"defect": "Y vacancy"}, "method": {"name": "HSE06 supercell at one k-point, with the atoms held where r²SCAN left them after a search in PBEsol, and corrected for its size", "program": "VASP 6.6.1, with our DFT code for the band gap and the permittivities, and pydefect 0.10.1 for the correction"}, "notes": ["Charges from +3 to −3 were calculated, in a supercell of 54 atoms whose images lie 10.1 Å apart. There, at one mean-value k-point, away from Γ, VASP relaxed 48 defect structures with PBEsol, and then, with r²SCAN, the best at each charge that the defect held. A relaxation stops, often at its first step in the second functional, once it is predicted to gain under 4 meV more in the first or 8 meV in the second, and that gain is counted. One that runs out of steps may have up to 50 meV left. The size correction (after Kumagai and Oba) uses a static permittivity taken as 81 to over 200 by axis. In our DFT code's perturbation theory with r²SCAN a polar vibration is imaginary, at 50i cm⁻¹, so the crystal has no static permittivity of its own, and that vibration is taken as real and very soft.", "At a charge of −1 or above, the vacancy's holes can bond the anions around it in many ways. So further starting structures brought those anions together, or moved one towards the empty site. The most promising new structures, if any, were also relaxed in r²SCAN, and count where it finds them clearly lower. A still lower one isn't ruled out.", "Only the nearest neighbours are listed, so longer bonds may be left out."], "caution": "Some of these results are doubtful; see the notes after them.", "structure": {"cell": {"a": 3.366, "b": 4.789, "c": 10.121}, "sites": [["Y", "4i", 0, 0, 0.3346], ["Sc", "2a", 0, 0, 0], ["N", "2d", 0.5, 0, 0.5], ["N", "4j", 0.5, 0, 0.1577]], "relaxed_in": "r²SCAN", "starting_structure": "a calculated one from the Alexandria database"}, "values": {"host_band_gap_eV": 1.03}, "ground_state": {"method": "r²SCAN", "program": "our DFT code", "energy_above_hull_meV_per_atom": 59, "magnetic_order": "none"}, "notes_on_the_results": {"notes": ["By its imaginary polar vibration the perfect crystal would distort at 0 K, and these numbers are for the undistorted form.", "VASP then ran HSE06 on eight of the defect's structures and on the perfect cell, with the atoms held. Those are the states that were stable in r²SCAN or might become so, and the hybrid hasn't tested any other charge. The valence-band top is the perfect cell's highest level, moved by r²SCAN's step from its k-point to the true top, and the gap of 1.0 eV is HSE06's by our DFT code.", "As the Fermi level rises through the gap, the defect's charge seems to go from +3 to −3. (+3/−3) isn't settled: at a charge of 0, a further electron may well be held like the one before it, but this method can't show by how much. The charge of +3 may not be stable at all, since the state at a charge of −1 may lie lower. The charge of −3 may not be stable at all, since the state at a charge of 0 may lie lower.", "Counting from the valence-band top, the study from r²SCAN's energies, in the same gap, has (+3/−3) unsettled at 0.52 eV. Not all of that study's levels are settled.", "At a charge of −3, its 6 nearest N (at first 2.37 to 2.46 Å away) move about 0.15 Å outwards. At a charge of +3, one N atom nearby moves 2.2 Å, and then has 2 N at 1.33 Å.", "At a charge of +3, HSE06 leaves a force of 1.0 eV/Å, net of any in the perfect cell, on an atom, so that state might gain up to some tenths of an eV by relaxing.", "These further numbers aren't settled. By HSE06's own states, at +3, +2, +1, 0, −1, −2 and −3, (−1/−2) lies 0.76 eV inside the valence band, (+3/−3) lies 0.41 eV below the conduction-band bottom and (+1/0) lies 0.09 eV inside the conduction band. The energy of so spread a hole depends on the cell. At its one k-point, the perfect crystal's highest filled level lies 0.37 eV below the valence-band top, and the hole gains up to 0.18 eV by exchange with itself.", "The remaining notes are on the crystal's structure and ground state.", "In r²SCAN, a gap as narrow as this crystal's is often half the real one, or less."], "on_the_method": {"known_error": "This sort of defect wasn't checked systematically, but donors' levels deeper than 0.1 eV were 0.3 eV from measured ones on average, and anion vacancies' 0.5 eV."}}, "run_times": {"this_property": ["Our DFT code, r²SCAN single point (6 atoms, 120 k-points): 6 s on 4 vCPUs (AMD EPYC).", "Our DFT code, HSE06 single point with band energies (6 atoms, 243 k-points, bands at 6 k-points): 62 s on 16 vCPUs (AMD EPYC).", "Our DFT code, r²SCAN single point with band energies (6 atoms, 243 k-points, bands at 4 k-points): 6 s on 4 vCPUs (AMD EPYC).", "Our DFT code, r²SCAN DFPT Γ-point phonons, permittivity and Born charges with their ground state (6 atoms, 243 k-points, 1,944-point k-mesh for the density and further k-points of its own for the field's response): 32 s on 16 vCPUs (AMD EPYC).", "pydefect, finite-size charge corrections, 63 runs: 2 to 4 s each on 4 vCPUs, summing to 2.5 min.", "Its runs, timed or not, include those on the perfect crystal, and the semilocal search for the defect's structures."]}}